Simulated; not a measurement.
{"formula": "FePt", "space_group": "P4/mmm", "property": "core-level shift in X-ray photoemission", "of": {"line": "Pt 4f", "reference": "platinum, in space group 225"}, "method": {"name": "r²SCAN without spin–orbit coupling, with a core electron lifted to the Fermi level on one atom in a supercell of 32 atoms, and the valence electrons relaxed (ΔSCF). Our own script subtracts the reference crystal's result", "program": "VASP 6.6.1", "known_error": "Our only tests on magnets were ten lines of Fe, Co, Ni, NiO, Co₃Sn₂S₂, CuBi₂O₄ and VN (to which r²SCAN gives moments), of which divalent Cu's lay 1.5 eV below the measured one, and the others from 0.7 below to 0.4 above, while in ionic oxides without moments most lines were about 1 eV too high."}, "notes": ["A positive shift is a higher binding energy than the reference's. The initial-state part is from the level's depth in the ground state, and the screening part is positive where the hole is screened less well than in the reference. Satellites, vibrations and surfaces are left out.", "The level's depth is from the crystal's own cell, and the screening part from two runs of the supercell with the same settings, with the hole and without. There the hole's atom is a species of its own, and the others may have softer PAW files.", "The reference was calculated at its measured structure.", "The remaining notes are on the crystal's structure and ground state.", "r²SCAN can give a metal moments that are too large, or that the real one lacks, and can choose the wrong order."], "values": {"binding_energy_from_the_fermi_level_eV": 71.75, "binding_energy_shift_eV": 0.68, "initial_state_part_eV": 0.17, "screening_part_eV": 0.51, "counted_from": "the Fermi level", "reference_counted_from": "the Fermi level"}, "structure": {"cell": {"a": 2.732, "c": 3.726}, "sites": [["Fe", "1a", 0, 0, 0], ["Pt", "1d", 0.5, 0.5, 0.5]], "relaxed_in": "r²SCAN", "starting_structure": "a measured one from the Crystallography Open Database"}, "ground_state": {"method": "r²SCAN", "program": "our DFT code", "energy_above_hull_meV_per_atom": 0, "magnetic_order": "ferromagnetic"}, "notes_on_the_results": {"notes": ["The spins were started in the crystal's ferromagnetic order. The reference, platinum, is calculated with no moments allowed, so any shift includes what the moments themselves do. The calculated moment on Pt, if it is real, would split the line into a multiplet. That is left out, since the level is averaged over both spins, so a spectrum's tallest peak may lie elsewhere."]}, "run_times": {"this_property": ["VASP, r²SCAN ground state with its core levels, 2 runs: 17 s (1 atom, 24×24×24 k-mesh) and 99 s (2 atoms, 7,436 k-points, spin-polarised) on 16 vCPUs (AMD EPYC).", "VASP, r²SCAN ΔSCF core-level binding energy from a ground state and a core-hole run, 2 runs: 4.8 min (27 atoms, 4×4×4 k-mesh) and 7.6 min (32 atoms, 75 k-points, spin-polarised) on 16 vCPUs (AMD EPYC).", "Together these used 3.8 vCPU-hours.", "Its runs, timed or not, include those on its reference."]}}